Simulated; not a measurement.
{"formula": "U2O3Cl4", "space_group": "C2/m", "property": "effective masses", "method": {"name": "r²SCAN+rVV10 without spin–orbit coupling or phonons, as the bare bands' conductivity masses, averaged over each edge's carriers at 300 K", "program": "The DFT code and BoltzTraP2 26.3.1"}, "notes": ["The layers lie in the bc plane.", "A carrier's mass is the harmonic mean over directions.", "The distance to the next band is the least at one k-point, among the states within 0.1 eV of the edge.", "The masses are averaged over magnetic domains.", "The moments are held in their order, which a real crystal may have lost at 300 K. Another order, even of nearly the same energy, can halve or double a heavy mass.", "Values are capped at 50 mₑ. A heavier mass is only rough, and the interpolation's noise can make it far too light.", "In reality an actinide's 5f bands are much changed by spin–orbit coupling and by correlation, which are left out, so the figures for any edge that is made of them are only a rough guide.", "The remaining notes are on the crystal's structure and ground state.", "A partly filled 5f shell has several states in r²SCAN, and a calculation can end in one that is up to 0.1 eV per atom above the lowest, with another gap and another ranking of the magnetic orders.", "The ground state's moments on uranium are the spins alone, without the orbital moments that spin–orbit coupling brings. The real moments on uranium, and their order, may be quite different, or they may vanish.", "r²SCAN puts the filled 5f levels of uranium too high and the empty ones too low, so the real gap may be much wider than r²SCAN's, as it was by 1.5 to 2 eV in our tests of three dioxides.", "With spin–orbit coupling a gap in r²SCAN+rVV10 is usually too narrow, so it needn't be nearer the real one than the gap without.", "r²SCAN+rVV10 can choose the wrong magnetic order, or give one to a crystal that really has none."], "caution": "Some of these results are doubtful; see the notes after them.", "structure": {"cell": {"a": 16.051, "b": 4.08, "c": 7.28, "beta": 119.79}, "sites": [["U", "4i", 0.0771, 0, 0.3245], ["O", "2a", 0, 0, 0], ["O", "4i", 0.4319, 0, 0.6822], ["Cl", "4i", 0.1021, 0, 0.7282], ["Cl", "4i", 0.2271, 0, 0.2823]], "relaxed_in": "r²SCAN+rVV10", "starting_structure": "a calculated one from the Alexandria database"}, "values": {"electron_mass_mₑ": 7.7, "electron_masses_by_direction_mₑ": {"at 2° from c": 3.8, "along b": 15, "at 2° from the normal to the bc plane": 17}, "electron_mass_within_layers_mₑ": 6.1, "electron_density_of_states_mass_mₑ": 10, "effective_density_of_conduction_states_at_300_K_per_cm3": 8.4e+20, "distance_to_the_next_conduction_band_of_its_spin_eV": 0.0, "hole_mass_mₑ": "over 50", "hole_masses_by_direction_mₑ": {"at 11° from the normal to the bc plane": "over 50", "along b": "over 50", "at 11° from c": "over 50"}, "hole_mass_within_layers_mₑ": "over 50", "hole_density_of_states_mass_mₑ": 34, "effective_density_of_valence_states_at_300_K_per_cm3": 5e+21, "distance_to_the_next_valence_band_of_its_spin_eV": 0.02}, "ground_state": {"method": "r²SCAN+rVV10", "program": "dft", "energy_above_hull_meV_per_atom": 42, "magnetic_order": "antiferromagnetic"}, "notes_on_the_results": {"notes": ["Holes: 1000 mₑ at 11° from the normal to the bc plane, 1200 along b and 2300 at 11° from c, with a harmonic mean of 1300. Within the layers the mass runs from 1200 mₑ along b to 2200 along c, with a harmonic mean of 1500. Their density-of-states mass, with all bands and valleys, is 34.1 mₑ. At the edge's own wavevector, the next band of its spin lies 0.03 eV lower. Among the states within 0.1 eV of the edge, that vertical distance falls to about 0.02 eV.", "The gap of these bands, 1.30 eV, is well under HSE06's, 3.38, so their edges may be other states than the real ones, or have other shapes.", "The magnetic cell is twice as large as the crystal's primitive cell. That folds the bands, so the next band can be the same one, brought from another wavevector.", "The remaining notes are on the crystal's structure and ground state.", "The crystal's relaxation moved far from the starting structure.", "The crystal lies 42 meV per atom above another structure of this formula, one from our own calculations in space group C2/m too but with its atoms arranged differently."], "on_the_method": {"known_error": "We have no test on magnets or on bands as narrow as its electrons' and holes', whose masses depend strongly on the functional, and whose real carriers often hop as small polarons."}}, "run_times": {"this_property": ["r²SCAN+rVV10 single point with band energies, 5 runs (18 atoms, 120 k-points, spin-polarised): from 16 s (bands at 1 k-point) to 98 s (bands at 320 k-points) on 16 vCPUs, summing to 5.7 min.", "BoltzTraP2, band interpolation and Boltzmann transport (18 atoms, 26 bands, 337 irreducible k-points): 7 s on 4 vCPUs (AMD EPYC).", "Together these used 92 vCPU-minutes."]}}